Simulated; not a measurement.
{"formula": "BaGe2", "space_group": "I4_1/amd", "property": "relaxed structure and ground state", "method": {"name": "B3LYP", "program": "dft", "in_general": "The crystal is relaxed with density functional theory in a plane-wave PAW code, using B3LYP, a hybrid functional that was fitted to molecules, with a fifth of exact exchange, with spin. DFT starts from a learned potential's guess (PET-MAD or PET-OMat) where that lies near the starting structure, and from the starting structure too where the guess goes far. A few collinear magnetic orders are tried wherever a moment survives, and the relaxation keeps the starting symmetry unless such an order lowers it. All this is at 0 K, for perfectly ordered crystals, without zero-point energy, spin–orbit coupling, a Hubbard U or long-range dispersion forces. Here r²SCAN relaxes each crystal first and searches its magnetic orders. B3LYP then relaxes it again on a coarser k-mesh, and its energy is corrected to the usual mesh by the change that r²SCAN shows between the two. In HSE06, where we tested it, that leaves an error of about 2 meV per atom in an insulator, and up to 20 in a metal. Where both functionals give a crystal no moments and a gap of over 0.15 eV, and r²SCAN shows that the coarser mesh displaces its structure, that is corrected in the same way."}, "notes": ["B3LYP began from r²SCAN's result, and ran on a coarser k-mesh. Its energy is corrected to the usual mesh by the change that r²SCAN shows between the two, which in a metal leaves it uncertain by 5 to 20 meV per atom."], "values": {"volume_Å3_per_atom": 30.1, "density_g_per_cm3": 5.2, "formation_energy_eV_per_atom": -0.499, "band_gap_eV": 0.0, "magnetic_order": "none"}, "structure": {"origin_choice": 2, "cell": {"a": 4.921, "c": 14.916}, "sites": [["Ba", "4a", 0, 0.75, 0.125], ["Ge", "8e", 0, 0.25, 0.2922]], "relaxed_in": "B3LYP", "starting_structure": "a measured one from the Crystallography Open Database", "before_relaxation": {"space_group": "I4_1/amd", "origin_choice": 2, "cell": {"a": 4.769, "c": 14.737}, "sites": [["Ba", "4a", 0, 0.75, 0.125], ["Ge", "8e", 0, 0.25, 0.2918]]}}, "measured": ["Measured at an unlisted temperature: a = 4.769 Å and c = 14.737 Å (Zeitschrift für Naturforschung B 35, 397, 1980; COD 7221343). That crystal was made under high pressure. The relaxed volume is 7.8% larger. In the measured cell, the relaxed fractional coordinates put every atom within 0.01 Å of its measured place."], "notes_on_the_results": {"notes": ["Relaxed BaGe₂: space group I4_1/amd, 6 atoms in the primitive cell, 30.10 Å³ per atom, 5.20 g/cm³", "Neighbours: Ba has 12 Ge (4 at 3.50 and 8 at 3.69 Å). Ge has 3 Ge (1 at 2.47 and 2 at 2.76 Å) and 6 Ba (2 at 3.50 and 4 at 3.69 Å).", "Formation energy: −0.499 eV per atom, from bcc Ba (space group Im-3m) and Ge (space group Fd-3m).", "Magnetism: no moments.", "r²SCAN had relaxed the crystal to 28.19 Å³ per atom.", "Band gap (B3LYP): none, so it is a metal."]}, "run_times": {"this_calculation": ["r²SCAN single point, 6 runs (6 atoms): from 5 s (243 k-points, light settings) to 10 s (512 k-points) on 4 vCPUs (AMD EPYC), summing to 44 s.", "r²SCAN relaxation (6 atoms, 243 k-points, 4 steps): 10 s on 4 vCPUs (AMD EPYC).", "B3LYP relaxation (6 atoms, 64 k-points, 4 steps): 25 min on 16 vCPUs (Intel Xeon).", "Together these used 6.7 vCPU-hours."]}}